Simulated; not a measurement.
{"formula": "PdSi", "space_group": "Pnma", "property": "dilute substitutional solute", "of": {"solute": "P"}, "method": {"name": "r²SCAN supercell, relaxed in a fixed cell and corrected for its strain", "program": "dft", "known_error": "In pure non-magnetic metals, plain r²SCAN missed 22 measured heats of solution by 0.13 eV on average and up to 0.5, 32 changes of volume by 0.6 Å³ and up to 3.8, with transition metals' the worst, and 18 bindings with a vacancy by 0.07 eV and up to 0.2, and all three heats at saturation were 0.3 to 0.7 eV too high; no compound was checked."}, "notes": ["One atom of P took the place of one of Si or Pd in a supercell of 64 atoms that repeats every 10.8 Å, and the atoms were relaxed in the fixed cell. Each of two unlike sites was calculated."], "structure": {"cell": {"a": 5.582, "b": 3.451, "c": 6.132}, "sites": [["Pd", "4c", 0.0029, 0.25, 0.1912], ["Si", "4c", 0.1761, 0.25, 0.5723]], "relaxed_in": "r²SCAN", "starting_structure": "a measured one from the Crystallography Open Database"}, "values": {"replaces": "Si", "heat_of_solution_from_its_element_eV": 0.55, "chemical_potential_of_the_replaced_atom_for_that_heat_from_its_element_eV": 0.0, "heat_of_solution_at_saturation_eV": 0.92, "change_of_volume_Å3_per_solute_atom": 0.1}, "ground_state": {"method": "r²SCAN", "program": "dft", "energy_above_hull_meV_per_atom": 2, "magnetic_order": "none"}, "notes_on_the_results": {"notes": ["Its heat of solution on Si is 0.55 eV, counted from black P (space group Cmce; measured enthalpies usually start from red P or else from white P, which lies higher). That is for the growth of the host that favours the solute most, with a chemical potential, counted from the element at 0 K, of 0.00 eV for Si, in equilibrium with elemental Si. The heat would be 1.85 eV on Pd, in the growth that favours each. At saturation the heat on Si is 0.92 eV, with chemical potentials, counted from the elements at 0 K, of −0.36 eV for P and 0.00 eV for Si, in equilibrium with elemental Si and solid SiP from the Materials Project. The higher the heat at saturation, the less dissolves.", "With the P on Si, relaxing moves the nearest atoms: 6 Pd by 0.01 Å outwards; 2 Si by 0.01 Å outwards. The P stays on the site, and as nearest neighbours has 6 Pd at 2.42 to 2.61 Å and 2 Si at 2.77 Å. By the cell's stress and the host's bulk modulus, each atom of P would hardly change the crystal's volume, by 0.1 Å³. This state has no moments, and no run started with one on the solute.", "On Pd the P would change the volume by +5.5 Å³, ends 0.54 Å off the site, and has 4 Si at 2.27 to 2.57 Å and 1 Pd at 2.65 Å.", "No site between the atoms was calculated. Each cell was relaxed again after the P had been pushed 0.3 Å off its place, so that no symmetry could hold it. That gained no more than 0.02 eV. A lower form may still have been missed. Zero-point motion and the entropy of vibrations are left out."]}, "run_times": {"this_property": ["Choice of a supercell: 3 s on 16 vCPUs (AMD EPYC).", "r²SCAN single point (8 atoms, 1,536 k-points): 10 s on 16 vCPUs (AMD EPYC).", "r²SCAN single point, 6 runs: from 9 s (8 atoms, 1,536 k-points) to 3.0 min (64 atoms, 192 k-points) on 16 vCPUs (AMD EPYC), summing to 7.7 min.", "r²SCAN relaxation in a fixed cell, 6 runs (64 atoms, 16 k-points): from 28 s (4 steps) to 62 s (7 steps) on 16 vCPUs (AMD EPYC), summing to 4.3 min.", "Together these used 3.3 vCPU-hours.", "Its runs, timed or not, include those on the perfect crystal, but not any shared ones behind its elements' energies and its competing phases."]}}